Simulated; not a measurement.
{"formula": "La6Sb2Te3Se", "space_group": "C2/m", "property": "relaxed structure and formation energy", "method": {"name": "r²SCAN+rVV10", "program": "dft"}, "notes": ["A learned potential took the relaxation's first steps, and DFT finished it. No distortion of lower symmetry was looked for, except any that an order of spins or orbitals brings, so the crystal may be unstable against one.", "The values with spin–orbit coupling rest on a further run, with no atom moved. All the others leave it out.", "The hull is built from a list of measured and predicted phases of these elements, in the same method. Most of those were relaxed by a learned potential and then loosely by DFT, which in a few left the potential's cell as it was.", "The states at the Fermi level are averaged over about 0.1 eV.", "A label such as La1 counts that element's sites, in the structure's order.", "Our list of phases has no other structure of this formula, so none was compared."], "values": {"formation_energy_eV_per_atom": -1.826, "energy_above_hull_meV_per_atom": 12, "cohesive_energy_eV_per_atom": 5.26, "band_gap_eV": 0.0, "states_at_fermi_level_per_eV_per_atom": 0.46, "unenhanced_sommerfeld_coefficient_mJ_per_K2_per_mol_of_atoms": 1.07, "density_g_per_cm3": 6.42, "volume_Å3_per_atom": 33.18, "magnetic_order": "none", "formation_energy_with_spin_orbit_eV_per_atom": -1.824, "band_gap_with_spin_orbit_eV": 0.0, "states_at_fermi_level_with_spin_orbit_per_eV_per_atom": 0.46, "dimensions_of_bonding": 3, "is_polar": false, "nearest_neighbours_Å": {"La–Se": 3.07, "La–Sb": 3.18, "La–Te": 3.25}, "neighbours": {"La1": "1 Se at 3.07 Å, 2 Sb at 3.18 Å and 3 Te (2 at 3.25 and 1 at 3.31 Å) [LaSeTe₃, with angles of 86, 89, 93 and 179°]", "La2": "3 Sb (2 at 3.19 and 1 at 3.20 Å) and 3 Te at 3.25 Å", "La3": "2 Se at 3.10 Å, 1 Sb at 3.18 Å and 3 Te (1 at 3.27 and 2 at 3.33 Å)", "Sb": "6 La (3 at 3.18, 2 at 3.19 and 1 at 3.20 Å) [octahedron, angles 86 to 93°]", "Te1": "6 La (2 at 3.25 and 4 at 3.33 Å) [TeLa₆ octahedron, angles 86 to 94°]", "Te2": "6 La (4 at 3.25, 1 at 3.27 and 1 at 3.31 Å) [TeLa₆ octahedron, angles 84 to 94°]", "Se": "6 La (2 at 3.07 and 4 at 3.10 Å) [SeLa₆ octahedron, angles 86 to 94°]"}, "lowest_mixture_of_other_formulas": [{"formula": "La3SbTe2", "space_group": "Immm", "share_of_atoms": 0.5, "formation_energy_eV_per_atom": -1.768, "structure_is_from": "Alexandria"}, {"formula": "La2SbTe", "space_group": "R-3m", "share_of_atoms": 0.333, "formation_energy_eV_per_atom": -1.725, "structure_is_by_analogy": true}, {"formula": "LaSe", "space_group": "Fm-3m", "share_of_atoms": 0.167, "formation_energy_eV_per_atom": -2.274, "structure_is_from": "the Materials Project"}], "energy_above_that_mixture_meV_per_atom": 12}, "structure": {"cell": {"a": 19.848, "b": 4.535, "c": 9.107, "beta": 103.76}, "sites": [["La", "4i", 0.1592, 0, 0.5837], ["La", "4i", 0.1684, 0, 0.079], ["La", "4i", 0.4997, 0, 0.2676], ["Sb", "4i", 0.3346, 0, 0.1682], ["Te", "2a", 0, 0, 0], ["Te", "4i", 0.3309, 0, 0.6653], ["Se", "2c", 0, 0, 0.5]], "relaxed_in": "r²SCAN+rVV10", "before_relaxation": {"source": "a calculated one from the Alexandria database", "space_group": "C2/m", "cell": {"a": 19.892, "b": 4.546, "c": 9.132, "beta": 103.68}, "sites": [["La", "4i", 0.1591, 0, 0.5833], ["La", "4i", 0.1682, 0, 0.0794], ["La", "4i", 0.4998, 0, 0.2675], ["Sb", "4i", 0.3345, 0, 0.168], ["Te", "2a", 0, 0, 0], ["Te", "4i", 0.3307, 0, 0.6652], ["Se", "2c", 0, 0, 0.5]]}}, "notes_on_the_results": {"notes": ["Through its 3 Te and 1 Se, La1 shares edges with 5 La, and corners with 10 La (La–Se/Te–La 89 to 180°). Through its 3 Te, La2 shares edges with 3 La, and corners with 9 La (La–Te–La 89 to 180°). Through its 3 Te and 2 Se, La3 shares edges with 8 La, and corners with 9 La (La–Se/Te–La 89 to 180°). That count leaves out Sb.", "The formation energy is relative to double hcp La, rhombohedral Sb, trigonal Te and trigonal Se.", "No lower state came from starting with parallel or opposed spins."], "on_the_method": {"known_error": "On compounds with a large volume per atom in our tests, it missed measured formation enthalpies by 0.06 eV per atom and volumes by 1.7% on average. Its competing phases and elements may have used any of our builds. Put on one zero, their energies agreed within 0.13 meV per atom in nine of ten, but about one magnetic run in fifty ended in another state."}}, "run_times": {"relaxation_and_ground_state": ["The learned potential PET-MAD, first guess at the structure, which DFT may not use (12 atoms): 16 s on 4 vCPUs (AMD EPYC).", "r²SCAN+rVV10 single point (12 atoms, 24 k-points, spin-polarised): 22 s on 4 vCPUs (AMD EPYC).", "r²SCAN+rVV10 single point, 10 runs: from 9 s (12 atoms, 96 k-points, light settings) to 24 s (24 atoms, 48 k-points, spin-polarised, light settings) on 16 vCPUs (AMD EPYC), summing to 2.9 min.", "r²SCAN+rVV10 relaxation (12 atoms, 96 k-points, 5 steps): 27 s on 16 vCPUs (AMD EPYC).", "r²SCAN+rVV10 single point with band energies (12 atoms, 135 k-points, bands at 196 k-points): 38 s on 16 vCPUs (AMD EPYC).", "r²SCAN+rVV10 single point with density of states (12 atoms, 80 k-points, 640-point k-mesh for the density of states): 18 s on 16 vCPUs (AMD EPYC).", "r²SCAN+rVV10+SOC single point with density of states (12 atoms, 80 k-points, 640-point k-mesh for the density of states): 2.2 min on 16 vCPUs (AMD EPYC).", "Together these used 1.8 vCPU-hours."]}}